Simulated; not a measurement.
{"subject": "Diffusion of one Co adatom on α-quartz SiO₂(0001) with 9.7 geminal silanols per nm²", "series": ["Adatoms on α-quartz SiO₂(0001) with 9.7 geminal silanols per nm², in which the adatom changes"], "substrate": "The cell has H₂₈O₈₄Si₃₅ and one adatom, in 12.88 × 12.88 Å at 120°, and is 24.8 Å high. The slab was cut from the bulk crystal, with five planes of Si. Its lowest layers are held at the bulk's places, and their cut bonds are capped with OH. Its top was annealed with the learned potential PET-MAD-S 1.6, and r²SCAN+rVV10 then chose among several forms. Its lattice constants are r²SCAN+rVV10's. The clean slab was relaxed in each semilocal method, also from one random shake, which found nothing lower by over 0.02 eV.", "method": {"r²SCAN+rVV10": "Plane-wave PAW in the DFT code, with a cutoff of 570 eV (the middle of a smooth one), 2 × 2 k-points centred on Γ, Gaussian smearing of 0.01 eV extrapolated to zero, and a dipole correction. Spin is collinear, with a free moment. Each site and saddle is converged to 0.03 eV/Å on DFT's own forces, and each saddle's DFT curvature along its path is negative or nearly zero, unless a doubt says otherwise. Forces had an SCF tolerance of 1e-6 eV an atom, which is looser than the default. Each energy had the default, and the program's search for lower electronic states.", "rev-vdW-DF2": "Converged in the same way in the same cell, with a cutoff of 510 eV. Its points began at r²SCAN+rVV10's, and it had no search of its own for other sites or paths.", "PBEsol": "Converged in the same way in the same cell, with a cutoff of 510 eV. Its points began at r²SCAN+rVV10's, and it had no search of its own for other sites or paths.", "HSE06+D3(BJ)": "Single points on r²SCAN+rVV10's structures, at 510 eV, with the search for lower electronic states. D3 has its published weights, under which its coefficients can jump along a path, so the barriers are HSE06's without it. Only each route's highest saddle was repeated.", "search": "The learned potential PET-OMat-S v1.0.0, corrected to this case's 379 r²SCAN+rVV10 points, proposed the structures. From 14 unlike places it found 58 sites and traced 72 paths between sites. Exchange with the surface's atoms isn't covered. Every energy here is DFT's, but which sites a saddle joins, and the stability of each point in other directions, rest on that corrected potential. Two uncorrected potentials also relaxed starts on and between the surface's caps. DFT tried 4 proposals of theirs, which gave no site under the lowest until then. Routes that stop at a minimum beneath the surface weren't sought.", "left_out": "The energies have no zero-point or thermal part, and no spin–orbit coupling. The cell is neutral, and the surface has no defects but those named."}, "known_errors": ["Against 87 measured barriers on flat faces, mostly of metals, r²SCAN+rVV10's median error is 26% (0.08 eV), more often too high than too low, which misses our mark of 20%. Between cases that share an adatom or a substrate and differ by over 0.1 eV, it has the right order in 169 of 186 pairs, with a mean error of 47% of the mean difference. The measurements have errors too, and those of different laboratories sometimes differ severalfold. Only 9 of them aren't on metals (Ge(001), Si(001), TiO2(110), graphene), and there the median error is 31% (0.09 eV), or 26% in PBEsol.", "Against 26 measured adsorption energies of metal atoms, nearly all on metals, r²SCAN+rVV10's median error is 26% (0.53 eV; always guessing the measured median gives 15%), and it binds too strongly in 21. That misses our mark of 10%.", "A harder search from other starts, begun on another potential, was made for 19 random cases of this sort (4 slower ones, on the less symmetric faces above all, had not ended, and may do worse). It changed 1 of 18 barriers by over 0.03 eV (+0.12 eV), and 3 more had a value in only one of the searches. Rearranged structures are only met by chance, and it met one over 0.1 eV below the usual search's lowest in 4 of those cases. In one its lowest site was 0.1 eV (3%) lower.", "Thicker or wider slabs of this sort weren't tried with an adatom."], "meanings": "An adsorption energy is from the clean slab and the free atom, and is negative where the atom binds. A barrier for hopping is the highest saddle on the lowest route that was found from the adatom's lowest site to a copy of it, less that site's energy. A structure counts as rearranged, and not as a site, if an atom of the slab has left its place, or if the adatom lies over 2 Å below where it would touch the slab from above (by covalent radii). The capping O isn't counted in that height, so a site may lie between the caps or under them. At a site no such O has come off the slab. Hydrogen isn't counted in that height, and at a site the hydrogens may have turned, and one may have left its atom, by up to 4.2 Å.", "doubts": ["Some of these results are doubtful; see the notes after them."], "energies_eV": {"adsorption energy at the search's lowest site, which is only metastable": {"r²SCAN+rVV10": -0.866, "rev-vdW-DF2": -1.21, "PBEsol": -1.744, "HSE06+D3(BJ)": -0.229}, "adsorption energy in a structure with a surface bond to H opened": {"r²SCAN+rVV10": -2.48, "rev-vdW-DF2": -2.088, "PBEsol": -2.328}, "adsorption energy in the rearranged structure": {"r²SCAN+rVV10": -1.501}}, "not_found": ["r²SCAN+rVV10 has no barrier for hopping in the easiest direction, as its search ended with no route whose site and highest saddle it had both matched to converged ones."], "agreement_between_methods": ["The adsorption energy spans 1.515 eV among these 4 methods, or 150% of their mean size.", "The adsorption energy in a structure with a surface bond to H opened spans 0.392 eV among these 3 methods, or 17% of their mean size.", "They agree on the sign of each energy that more than one of them gives."], "sites_and_saddles_in_r²SCAN+rVV10": {"lowest site": {"nearest_neighbours_A": "1 O at 1.83, 1 O at 1.89, 1 Si at 2.16", "height_over_the_clean_slab's_outermost_atom_A": 0.2, "most_displaced_atom_of_the_slab_but_any_H_that_keeps_its_bond": "O, by 0.95 Å, with its neighbours 1 H at 0.98, 1 Co at 1.83, 1 Si at 1.88 Å", "adatom's_Bader_charge_e": 0.2, "adatom's_Hirshfeld_moment_muB": 1.15, "cell's_moment_muB": 1.0, "highest_filled_and_lowest_empty_level_at_the_sampled_k_points_from_the_vacuum_eV": {"r²SCAN+rVV10": [-4.26, -2.13], "HSE06+D3(BJ)": [-5.27, -1.56]}, "atoms_around_the_adatom_A": "Co 0.00 0.00 0.00; O -0.69 -1.68 0.19; O 0.67 1.73 -0.34; Si 0.71 -1.74 -1.05; H -1.64 -1.70 -0.06; H 1.67 1.83 -0.33; Si -0.14 2.92 -1.18; O 2.14 -1.35 -1.87; O -2.63 0.52 -1.67; O -0.17 -2.22 -2.38; H 1.03 -3.09 0.66; O 1.42 -3.05 -0.23; O -1.03 2.40 -2.41; O -3.34 -1.62 -0.47; O 1.17 0.44 -3.62; Si -2.12 1.35 -2.97; O -1.10 3.75 -0.16; Si 2.48 -0.32 -3.04; O 3.38 2.10 -0.27; H -2.06 3.56 -0.21; Si -3.94 -0.31 -1.22"}, "rearranged structure": {"energy_over_the_lowest_site_eV": -0.636, "nearest_neighbours_A": "1 O at 1.84, 1 O at 2.03, 1 Si at 2.35", "height_over_the_clean_slab's_outermost_atom_A": 0.09, "most_displaced_atom_of_the_slab_but_any_H_that_keeps_its_bond": "O, by 2.15 Å, with its neighbours 1 H at 0.96, 1 H at 1.55, 1 Co at 1.84 Å", "adatom's_Bader_charge_e": 0.88, "adatom's_Hirshfeld_moment_muB": 2.59, "cell's_moment_muB": 3.0, "highest_filled_and_lowest_empty_level_at_the_sampled_k_points_from_the_vacuum_eV": {"r²SCAN+rVV10": [-5.64, -3.51]}, "atoms_around_the_adatom_A": "Co 0.00 0.00 0.00; O 1.41 0.14 1.18; O -0.74 -1.89 -0.10; Si -0.70 1.98 -1.07; H 1.21 0.33 2.10; H -1.71 -2.06 -0.15; O 1.41 -1.71 -1.53; H 2.56 0.97 0.58; Si 0.24 -2.76 -1.13; O 0.60 2.86 -1.58; O -1.55 3.06 -0.12; O -1.64 1.82 -2.43; O -3.06 -0.19 -1.60; Si 1.99 -0.93 -2.85; O 3.32 1.41 0.05; O 0.72 -0.27 -3.58; O 3.03 0.14 -2.26; H -2.51 2.87 -0.07; Si -2.63 0.66 -2.91; O -0.65 -3.09 -2.42; O 1.00 -3.98 -0.40"}, "structure with a surface bond to H opened": {"found": "Apart from the search, by a relaxation that began with the atom inside such a bond. Here one O–H bond has gone from 0.97 to 3.13 Å, with that H 1.55 Å from the adatom. Any other method relaxed this structure.", "nearest_neighbours_A": "1 H at 1.55, 1 O at 1.87, 1 O at 2.04", "height_over_the_clean_slab's_outermost_atom_A": 0.9, "most_displaced_atom_of_the_slab_but_any_H_that_keeps_its_bond": "H, by 2.60 Å, with its neighbours 1 Co at 1.55 Å", "adatom's_Hirshfeld_moment_muB": 2.7, "atoms_around_the_adatom_A": "Co 0.00 0.00 0.00; H -0.23 -0.69 1.37; O 1.55 0.58 -0.88; O -1.68 -0.06 -1.15; H -2.08 -0.97 -1.10; Si 2.41 -0.33 -1.88; H 1.87 2.22 -1.02; Si -2.32 1.24 -1.93; O -1.01 2.08 -2.37; O -0.07 -2.62 -2.37; O 1.49 -0.72 -3.17; O -2.29 -2.60 -0.98; O 3.16 -1.61 -1.20; H 2.74 -2.46 -0.99; O -3.23 2.15 -0.93; O 2.22 3.14 -1.17; Si 0.42 -1.80 -3.69"}}, "clean_surface": {"band_edges_on_a_Γ_centred_3x3_mesh_from_the_vacuum_eV": {"r²SCAN+rVV10": [-8.37, -1.91], "HSE06+D3(BJ)": [-9.29, -1.64]}, "the_same_at_the_k_points_of_the_adatom's_runs,_which_can_miss_the_edges": {"r²SCAN+rVV10": [-8.36, -1.91], "HSE06+D3(BJ)": [-9.28, -1.64]}}, "free_atom": {"moment_muB": {"r²SCAN+rVV10": 3.0, "rev-vdW-DF2": 3.0, "PBEsol": 3.0, "HSE06+D3(BJ)": 3.0}}, "notes_on_the_results": {"doubts": ["The search's lowest site opens no bond of the surface's caps. A separate start, with the atom inside one of the surface's bonds to H, ended with one O–H bond open, 1.61 eV lower in r²SCAN+rVV10. So any barriers are those of a metastable adatom, and the barrier to that reaction wasn't calculated.", "The search in r²SCAN+rVV10 stopped at its limit of paths or time, with rival routes untraced, so a barrier may be too high.", "The search met a structure in which the atom has gone beneath the surface, or displaced or reacted with its atoms, and which is 0.64 eV lower in r²SCAN+rVV10. So any barriers are those of a metastable adatom, and the barrier to that structure, which wasn't calculated, may be lower."]}, "run_times": ["r²SCAN+rVV10 relaxation of a clean slab (147 atoms): 150 s on 16 vCPUs (AMD EPYC).", "search for sites and paths on the learned potential PET-OMat-S v1.0.0 (148 atoms): 7,509 s on 8 vCPUs (Intel Xeon).", "r²SCAN+rVV10 single points that steer the search in the DFT code, 3 runs (148 atoms): 179 to 689 s each on 16 vCPUs (AMD EPYC, Intel Xeon).", "search for sites and paths on the learned potential PET-OMat-S v1.0.0, corrected to the DFT points so far, 9 runs (148 atoms): 6,453 to 13,865 s each on 16 vCPUs (AMD EPYC, Intel Xeon).", "r²SCAN+rVV10 single points that steer the search in the DFT code, 76 runs (148 atoms): 18 to 62 s each on one H100.", "r²SCAN+rVV10 points that settle a minimum, and its search for lower states, in the DFT code, 15 runs (148 atoms): 99 to 191 s each on one H100.", "r²SCAN+rVV10 points that settle a saddle, and its search for lower states, in the DFT code, 15 runs (148 atoms): 46 to 204 s each on one H100.", "search for sites between the caps, on the learned potential PET-OMat-S v1.0.0 (148 atoms): 200 s on 16 vCPUs (AMD EPYC).", "search for sites between the caps, on the learned potential PET-MAD-S v1.6.0 (148 atoms): 146 s on 16 vCPUs (Intel Xeon).", "r²SCAN+rVV10 single point of a clean slab, with the search for lower states, in the DFT code (147 atoms): 100 s on 16 vCPUs (AMD EPYC).", "r²SCAN+rVV10 states of a free atom in the DFT code (1 atoms): 275 s on 8 vCPUs (AMD EPYC).", "r²SCAN+rVV10 single point of a clean slab, for its band edges, in the DFT code (147 atoms): 8 s on one H200.", "rev-vdW-DF2 relaxation of a clean slab, 2 runs (147 atoms): 79 to 175 s each on 16 vCPUs (AMD EPYC).", "rev-vdW-DF2 points that settle a minimum, and its search for lower states, in the DFT code, 2 runs (148 atoms): 45 to 86 s each on one H100.", "PBEsol relaxation of a clean slab, 2 runs (147 atoms): 68 to 172 s each on 16 vCPUs (AMD EPYC).", "PBEsol points that settle a minimum, and its search for lower states, in the DFT code, 2 runs (148 atoms): 45 to 84 s each on one H100.", "rev-vdW-DF2 single point of a clean slab, with the search for lower states, in the DFT code (147 atoms): 112 s on 16 vCPUs (AMD EPYC).", "rev-vdW-DF2 states of a free atom in the DFT code (1 atoms): 67 s on 8 vCPUs (AMD EPYC).", "PBEsol single point of a clean slab, with the search for lower states, in the DFT code (147 atoms): 172 s on 16 vCPUs (AMD EPYC).", "PBEsol states of a free atom in the DFT code (1 atoms): 52 s on 8 vCPUs (AMD EPYC).", "HSE06+D3(BJ) single point of a clean slab, with the search for lower states, in the DFT code (147 atoms): 44 s on one H100.", "HSE06+D3(BJ) states of a free atom in the DFT code (1 atoms): 136 s on 8 vCPUs (AMD EPYC).", "HSE06+D3(BJ) single point of a clean slab, for its band edges, in the DFT code (147 atoms): 13 s on one H100.", "HSE06+D3(BJ) single points, with the search for lower states, in the DFT code (148 atoms): 86 s on one H100."]}